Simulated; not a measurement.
{"formula": "LaTh3As4", "space_group": "Cmmm", "property": "relaxed structure and formation energy", "method": {"name": "r²SCAN+rVV10", "program": "our DFT code"}, "notes": ["A learned potential took the relaxation's first steps, and DFT finished it. No distortion of lower symmetry was looked for, except any that an order of spins or orbitals brings, so the crystal may be unstable against one.", "The values with spin–orbit coupling rest on a further run, with no atom moved. All the others leave it out. In our tests on ThN and ThTe, the coupling raised the formation energy by 0.01 eV per atom in our DFT code, but by 0.06 and 0.03 in VASP.", "The hull is built from a list of measured and predicted phases of these elements, in the same method. Most of those were relaxed by a learned potential and then loosely by DFT, which in a few left the potential's cell as it was.", "In our tests the cohesive energies of Th to Cm missed by up to 1 eV per atom.", "The states at the Fermi level are averaged over about 0.1 eV.", "A label such as Th1 counts that element's sites, in the structure's order.", "The formation energy is relative to double hcp La, fcc Th and grey As.", "Our list of phases has no other structure of this formula, so none was compared.", "Thorium has no stable isotope, so this crystal is radioactive."], "structure": {"cell": {"a": 8.529, "b": 12.067, "c": 4.263}, "sites": [["La", "2a", 0, 0, 0], ["Th", "2b", 0.5, 0, 0], ["Th", "4f", 0.25, 0.25, 0.5], ["As", "4h", 0.2552, 0, 0.5], ["As", "4i", 0, 0.2523, 0]], "relaxed_in": "r²SCAN+rVV10", "before_relaxation": {"source": "a calculated one from the Alexandria database", "space_group": "Cmmm", "cell": {"a": 8.578, "b": 12.095, "c": 4.27}, "sites": [["La", "2a", 0, 0, 0], ["Th", "2b", 0.5, 0, 0], ["Th", "4f", 0.25, 0.25, 0.5], ["As", "4h", 0.255, 0, 0.5], ["As", "4i", 0, 0.2522, 0]]}}, "values": {"formation_energy_eV_per_atom": -1.671, "energy_above_hull_meV_per_atom": 3, "cohesive_energy_eV_per_atom": 6.11, "band_gap_eV": 0.0, "states_at_fermi_level_per_eV_per_atom": 0.51, "unenhanced_sommerfeld_coefficient_mJ_per_K2_per_mol_of_atoms": 1.21, "density_g_per_cm3": 8.59, "volume_Å3_per_atom": 27.42, "magnetic_order": "none", "formation_energy_with_spin_orbit_eV_per_atom": -1.672, "band_gap_with_spin_orbit_eV": 0.0, "states_at_fermi_level_with_spin_orbit_per_eV_per_atom": 0.52, "dimensions_of_bonding": 3, "is_polar": false, "nearest_neighbours_Å": {"Th–As": 2.98, "La–As": 3.04}, "neighbours": {"La": "6 As (2 at 3.04 and 4 at 3.05 Å) [LaAs₆ octahedron]", "Th1": "6 As (4 at 2.98 and 2 at 2.99 Å) [ThAs₆ octahedron]", "Th2": "6 As (4 at 3.01 and 2 at 3.02 Å) [ThAs₆ octahedron]", "As1": "4 Th (2 at 2.98 and 2 at 3.02 Å) and 2 La at 3.05 Å", "As2": "5 Th (1 at 2.99 and 4 at 3.01 Å) and 1 La at 3.04 Å"}, "lowest_mixture_of_other_formulas": [{"formula": "LaThAs2", "space_group": "R-3m", "share_of_atoms": 0.5, "formation_energy_eV_per_atom": -1.745, "structure_is_from": "Alexandria"}, {"formula": "ThAs", "space_group": "Fm-3m", "share_of_atoms": 0.5, "formation_energy_eV_per_atom": -1.603, "structure_is_from": "the Materials Project"}], "energy_above_that_mixture_meV_per_atom": 3}, "notes_on_the_results": {"notes": ["Through its 6 As, La shares edges with 2 La and 10 Th, and corners with 6 Th. Through its 6 As, Th1 shares edges with 2 La and 10 Th, and corners with 6 La. Through its 6 As, Th2 shares edges with 4 La and 8 Th, and corners with 6 Th (Th–As–Th 178 to 179°).", "The relaxed crystal is itself among the listed phases, one from Alexandria.", "No lower state came from starting with parallel spins."], "on_the_method": {"known_error": "On compounds with a large volume per atom in our tests, it missed measured formation enthalpies by 0.06 eV per atom and volumes by 1.7% on average. Its competing phases and elements may have used any of our builds. Put on one zero, their energies agreed within 0.13 meV per atom in nine of ten, but about one magnetic run in fifty ended in another state."}}, "run_times": {"relaxation_and_ground_state": ["The learned potential PET-MAD, first guess at the structure, which DFT may not use (8 atoms): 13 s on 4 vCPUs (AMD EPYC).", "Our DFT code, r²SCAN+rVV10 single point, 5 runs (8 atoms): from 14 s (128 k-points, light settings) to 30 s (384 k-points) on 4 vCPUs (Intel Xeon), summing to 1.8 min.", "Our DFT code, r²SCAN+rVV10 relaxation (8 atoms, 180 k-points, 4 steps): 15 s on 16 vCPUs (Intel Xeon).", "Our DFT code, r²SCAN+rVV10 single point with band energies (8 atoms, 224 k-points, bands at 168 k-points): 13 s on 16 vCPUs (Intel Xeon).", "Our DFT code, r²SCAN+rVV10 single point with density of states (8 atoms, 96 k-points, 768-point k-mesh for the density of states): 10 s on 16 vCPUs (Intel Xeon).", "Our DFT code, r²SCAN+rVV10+SOC single point with density of states (8 atoms, 96 k-points, 768-point k-mesh for the density of states): 29 s on 16 vCPUs (Intel Xeon).", "Together these used 26 vCPU-minutes."]}}